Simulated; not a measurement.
{"formula": "Tl2TiSb2Se6", "space_group": "C2/m", "property": "Mössbauer parameters", "of": {"nucleus": "121Sb"}, "method": {"name": "r²SCAN+rVV10", "program": "dft", "known_error": "In our tests its isomer shifts missed 16 measured ones by 0.5 mm/s on average, and its quadrupole couplings missed 83 measured ones of various elements, three of them Sb's, by 10% in the median."}, "notes": ["The parameters are for atoms at rest. Velocities are for the γ ray of 37.13 keV. The coupling is eQVzz, for the ground level's tabulated quadrupole moment Q of −543 mb (Stone, IAEA, INDC(NDS)-0833, 2021).", "The isomer shift is against InSb, from the density at the nucleus by a straight line that is fitted to the measured shifts of 16 sites. In our tests that line put InSb itself at +0.47 mm/s, and not at zero. How well it ranks similar crystals hasn't been tested.", "Spin–orbit coupling is left out, which can move the gradients at and beside Tl and Sb. In our tests it moved some heavy elements' by next to nothing, and Bi's in Bi₂Se₃ by over half.", "The remaining notes are on the crystal's structure and ground state.", "Without spin–orbit coupling, a narrow gap in r²SCAN+rVV10 of a compound of Sb, Te, Hg or Tl can be too wide as well as too narrow."], "values": {"sites": {"Sb": {"isomer_shift_mm_per_s": -7.06, "quadrupole_coupling_mm_per_s": 0.41, "Vzz_1e21_V_per_m2": -0.94, "asymmetry": 0.67, "Vzz_axis": "at 52° to its shortest bond (to Se)"}}}, "structure": {"cell": {"a": 6.909, "b": 11.94, "c": 7.91, "beta": 107.87}, "sites": [["Tl", "4g", 0, 0.1717, 0], ["Ti", "2c", 0, 0, 0.5], ["Sb", "4h", 0, 0.3309, 0.5], ["Se", "4i", 0.237, 0, 0.2993], ["Se", "8j", 0.2251, 0.1521, 0.7005]], "relaxed_in": "r²SCAN+rVV10", "starting_structure": "a calculated one from the Alexandria database"}, "ground_state": {"method": "r²SCAN+rVV10", "program": "dft", "energy_above_hull_meV_per_atom": 16, "magnetic_order": "none"}, "notes_on_the_results": {"notes": ["By Löwdin's projections, Sb's valence shell holds 1.90 s and 2.41 p electrons, of which the p orbital along the axis of Vzz holds 0.81 electrons, and the two across it 0.80 each on average. These counts move charge from anions to cations, so they compare only between sites with like neighbours, and to about 0.03 electron. In our tests an imbalance of under 0.2 electron followed the gradient poorly. In a few test crystals an s electron was worth about −19 mm/s of shift, and a p electron +1."]}, "run_times": {"this_property": ["r²SCAN+rVV10 single point with electric field gradients (11 atoms, 160 k-points): 11 s on 16 vCPUs (AMD EPYC).", "r²SCAN+rVV10 single point (11 atoms, 160 k-points): 16 s on 16 vCPUs (AMD EPYC).", "Together these used 7.2 vCPU-minutes."]}}